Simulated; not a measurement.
{"formula": "CdZn4Se4S", "space_group": "Imm2", "property": "point defect", "of": {"defect": "In on Cd's site"}, "method": {"name": "r²SCAN supercell at one k-point, searched from several starting structures in PBEsol, corrected for its size, and set against HSE06's band edges", "program": "VASP 6.6.1, with our DFT code for the band edges and the permittivity, and pydefect 0.10.1 for the correction", "known_error": "Twenty donors' levels were 0.15 eV from measured ones on average, but the seven deeper than 0.1 eV were 0.4 off and the worst 1.4; formation energies were 0.5 eV off for Schottky and Frenkel pairs, nearly all in halides, and a like calculation of neutral oxygen vacancies was 0.8 eV off."}, "notes": ["Charges from +1 to −1 were calculated, in a supercell of 50 atoms whose images lie 9.9 Å apart. There, at one mean-value k-point, away from Γ, VASP relaxed twelve defect structures with PBEsol, and then, with r²SCAN, the best at each charge that the defect held. A relaxation stops, often at its first step in the second functional, once it is predicted to gain under 4 meV more in the first or 8 meV in the second, and that gain is counted. One that runs out of steps may have up to 50 meV left. The size correction (after Kumagai and Oba) uses a static permittivity of 9.5.", "Only the nearest neighbours are listed, so longer bonds may be left out.", "The remaining notes are on the crystal's structure and ground state.", "The gap in r²SCAN is typically 20 to 30% too narrow, by our tests."], "caution": "Some of these results are doubtful; see the notes after them.", "values": {"host_band_gap_eV": 2.3, "stable_charges": [1, 0], "further_charges_may_be_stable": true, "transition_levels": [{"charges": "+1/0", "above_valence_band_eV": null, "below_conduction_band_eV": null}], "formation_energy_with_fermi_level_at_valence_band_top_eV": {"+1": -1.23, "0": null, "-1": 3.69}, "formation_energy_with_fermi_level_in_mid_gap_eV": -0.08, "growth_for_these_energies": {"favours_the_defect": "most", "chemical_potentials_from_elements_at_0_K_eV": {"In": 0.0, "Cd": -0.17}, "in_equilibrium_with": ["the phases into which the crystal would decompose, in its place", "solid CdSe from the Materials Project", "solid InSe from the Materials Project"]}, "unpaired_electrons": {"+1": 0, "0": 1}}, "structure": {"cell": {"a": 4.03, "b": 20.11, "c": 5.722}, "sites": [["Cd", "2a", 0, 0, 0], ["Zn", "4d", 0, 0.203, 0.0213], ["Zn", "4d", 0, 0.4007, 0.0198], ["Se", "4d", 0, 0.105, 0.2758], ["Se", "4d", 0, 0.3016, 0.2743], ["S", "2b", 0, 0.5, 0.2309]], "relaxed_in": "r²SCAN", "starting_structure": "a calculated one from the Materials Project"}, "ground_state": {"method": "r²SCAN", "program": "our DFT code", "energy_above_hull_meV_per_atom": 13, "magnetic_order": "none"}, "notes_on_the_results": {"notes": ["Aligned by the mean electrostatic potential, HSE06's valence-band top lies 0.34 eV below r²SCAN's, and its conduction-band bottom 0.21 eV above r²SCAN's, whose gap is 1.75 eV with the supercell's settings. Unless it is said below, a deep level stays put while those edges move, so its depth changes by that edge's shift.", "It isn't known whether the defect can turn negative.", "At a charge of +1, it has 2 S at 2.47 Å and 2 Se at 2.58 Å, where Cd had 2 S at 2.54 Å and 2 Se at 2.64 Å. At a charge of 0 the defect has the localised electron. 36% of its orbital is on one In, with 26% in all on two Se and 21% in all on two S nearby. The In's 2 bonds to S, of 2.47 Å, lengthen by 0.17 Å, and its 2 bonds to Se, of 2.58 Å, lengthen by 0.18 Å.", "At a charge of −1 it or the atoms near it can rearrange, but the best such structure that was found misses being stable by 0.43 eV where it comes nearest: it has 2 S at 2.78 to 3.13 Å, 2 Se at 2.82 Å and 1 Cd at 3.11 Å, where Cd had 2 S at 2.54 Å and 2 Se at 2.64 Å, and lies 0.9 Å off the site.", "These energies put the crystal 13 meV per atom above its competing phases of other formulas, which is within the functional's error, so it is taken as level with them, which narrows the chemical potentials' range or fixes them.", "These further numbers aren't settled. The distortion that traps the electron costs 0.55 eV, so that its light would peak at 1.64 eV.", "At a charge of 0 the electron is loosely trapped. In our tests such ones came out up to 1.1 eV deeper than in HSE06, so that charge's energy and levels aren't settled.", "These numbers aren't settled, and are only for information. With the Fermi level at the valence-band top, the formation energy came out at 0.96 eV at a charge of 0. A localised carrier's energy is from an orbital of the distorted cell without it, and moves with its band edge from r²SCAN to HSE06. Counted from the valence-band top, the runs put the level (+1/0) at 2.19 eV.", "With the Fermi level less than 1.23 eV above the valence-band top its energy is below zero, so it would form until it had pushed the Fermi level back."]}, "run_times": {"this_property": ["Our DFT code, r²SCAN single point (10 atoms, 40 k-points): 6 s on 4 vCPUs (AMD EPYC 9R45).", "Our DFT code, HSE06 single point (10 atoms, 48 k-points): 54 s on 16 vCPUs (Intel Xeon).", "Our DFT code, r²SCAN single point with band energies (10 atoms, 100 k-points, bands at 4 k-points): 33 s on 4 vCPUs (Intel Xeon Platinum 8259CL).", "Our DFT code, r²SCAN DFPT Γ-point phonons, permittivity and Born charges with their ground state (10 atoms, 60 k-points, 405-point k-mesh for the density and further k-points of its own for the field's response): 6.5 min on 4 vCPUs (Intel Xeon 6975P-C).", "pydefect, finite-size charge corrections, 17 runs: 2 to 4 s each on 4 vCPUs (AMD EPYC), summing to 41 s.", "Its runs, timed or not, include those on the perfect crystal, and any on an element, but not those behind its hull of competing phases."]}}